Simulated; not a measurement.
{"property": "hyperfine couplings of a paramagnetic defect, as ESR and ENDOR would see them", "host": "β-Si₃N₄", "formula": "Si3N4", "defect": "Pd on a site of Si", "symbol": "Pd_Si", "charge": -2, "spin_S": "1", "method": "Every coupling is calculated by DFT, and not measured, in the plane-wave PAW program VASP 6.6.1 (a patched build), with the tensors as in Szász, Hornos, Marsman and Gali (Phys. Rev. B 88, 075202). Each is under its method's name: the screened hybrid HSE06; DD-PBE0, an unscreened hybrid with a share of 1/ε∞ = 0.248 of exact exchange (with ε∞ from r²SCAN in our DFT code); the meta-GGA r²SCAN; or the GGA PBEsol. With less exact exchange a trapped carrier tends to spread further. The cell has 168 sites, on r²SCAN's lattice from our DFT code, with the Γ point alone, a cutoff of 400 eV and the PAW files N, Pd_sv_GW and Si_GW. The starting structure and the spin came from an earlier search over sites, shapes and spins, in r²SCAN and HSE06 in our DFT code. HSE06 relaxed it at that spin, aiming at forces under 0.05 eV/Å. Each method was then made self-consistent at that one structure and spin, from HSE06's orbitals. The contact term includes VASP's perturbative term for the core's polarisation at N and Pd, which VASP finds with a GGA's potential in every method. It leaves out the frozen core's polarisation at Si. No quadrupole coupling is given for Pd, as the field gradient there depends too much on the PAW file or on spin–orbit coupling. No zero-field splitting is given, since this method can't give one for spins on heavier atoms or on separate anions. The calculation is scalar-relativistic, with no spin–orbit coupling, and so has no g shift and no orbital term. It has no vibrations either. Nuclear spins, moments and abundances are from EasySpin's table, after Stone (IAEA INDC(NDS)-0658 and 0650).", "lab_check": "For transition-metal guests' own nuclei, the method missed its check against 28 measured couplings: HSE06's median error in a coupling's size was 39%, with 8 within 30%. DD-PBE0's was 39%, r²SCAN's 51% and PBEsol's 48%. Even the 16 d³ and d⁵ ions of V to Fe, which have little orbital moment, were all too small in size in HSE06, by 30 to 57%. The 5 d⁷ and d⁸ ions of Co, Ni and Cu, whose orbital term is left out, were all too large, by 15 to 216%. For nuclei other than transition-metal guests' own, the method passed its check against 73 measured couplings of 45 centres: HSE06's median error in a coupling's size was 7%, with 65 within 30%. DD-PBE0's was 7%, r²SCAN's 10% and PBEsol's 19%. HSE06's median error in 16 measured quadrupole couplings' sizes was 8%, and 58 of 71 centres had the point group of their source's model. Signs weren't checked, and many of the measured values were read from abstracts or from others' tables. Another 8 measured centres have no finished calculation.", "known_error": "In tests in HSE06 on a few centres, the largest coupling of the atom with the most spin changed by up to 7% in a cell twice as large (5 centres, in SiC, AlN, Si₃N₄ and HfO₂), by up to 3% with a higher cutoff and finer grids (9 centres), and by under 1% when relaxed further (10). In the first two of those tests, weaker couplings changed by up to 11% and 6%. All of those were at the Γ point. For five more centres in smaller cells of InGaZnO₄, In₂O₃ and ZnO, three of them at a mean-value point, the higher cutoff and finer grids changed none by over 4%. In narrower gaps the spin reaches further, and the errors are larger: for Se⁺ in Si, in PBEsol, 512 sites on a mesh changed the nearest Si's coupling by about 20%, and a weaker one by over a factor of two. Each PAW file was tested on a few small radicals or free ions, against all-electron X2C in PySCF in the same functional, with the coupling's operator by our own code. Each isotope below has VASP's error in a for the worst test with s-like spin, and for the worst with pure p or d spin, whose a comes from polarisation alone, where there was such a test. Those errors are percentages of the all-electron HSE06 value, and a positive one lies on the side away from zero. With p or d spin, much of r²SCAN's and PBEsol's difference from HSE06 in a is this error in the core's treatment, so b and the atoms' spins compare the functionals more fairly. The field gradients weren't tested in that way. Quadrupole couplings of B, Zn, Ga, Ge and In may be somewhat off. Searching 47 defects again, with three times the random moves, found a state that was over 0.1 eV lower at 5 of their 154 stable charges (3%), all in oxides.", "definitions": "Couplings are for H = S·A·I, with the state's whole spin S, and include the sign of the isotope's magnetic moment. The isotropic part a is the contact term. The axial part b is half of the dipolar principal value of largest size, so an axial tensor has a + 2b along its axis and a − b across it. At g = 2, 28.0 MHz splits a line by 1 mT. Vzz is the electric field gradient's principal value of largest size, and η is |Vxx − Vyy|/|Vzz|. In the methods other than HSE06, b and Vzz are from the principal values whose axes lie nearest to HSE06's. An atom's spin is the net spin, in electrons, of all the space that is nearer to it than to any other atom, so a vacancy's is shared among its neighbours. The parts by angular momentum are those within its PAW sphere, which misses much of a diffuse orbital and can take in some of a neighbour's. Places are in Å from the defect's middle. They and the axes are in the Cartesian frame of the primitive cell below. A small v is a vacancy.", "notes": ["Another state, with S = 0, was relaxed too, and in HSE06 lies 0.17 eV above this one.", "Spin lies in the d shell of Pd. Except in high-spin d⁵ and octahedral d³, the missing orbital term can change its couplings by up to a factor of three, or even their sign."], "structure_in_HSE06": {"in_words": "One Pd lies on a 4-fold site of Si, with 4 N at 2.03 to 2.06 Å.", "atoms_as_element_x_y_z_spin": ["Pd 0.00 0.00 0.00 1.26", "N 0.00 0.92 1.81 0.10", "N 0.00 0.92 -1.81 0.10", "N -1.54 -1.34 0.00 0.16", "N 1.53 -1.38 0.00 0.18"]}, "spin_on_all_atoms_by_element": {"HSE06": {"N": 0.66, "Pd": 1.26, "Si": 0.08}, "DD-PBE0": {"N": 0.66, "Pd": 1.26, "Si": 0.08}, "r²SCAN": {"N": 0.72, "Pd": 1.19, "Si": 0.08}, "PBEsol": {"N": 0.8, "Pd": 1.09, "Si": 0.11}}, "isotopes": {"¹⁰⁵Pd": {"I": "5/2", "γ/2π_MHz/T": -1.959, "Q_barn": 0.66, "natural_abundance_percent": 22.33, "tests_on_radicals": {"with pure d spin": {"all_electron_a_in_HSE06_MHz": 134, "VASP's_error_percent": {"HSE06": 2, "r²SCAN": 11, "PBEsol": 0}}}}, "¹⁴N": {"I": "1", "γ/2π_MHz/T": 3.078, "Q_barn": 0.02044, "natural_abundance_percent": 99.632, "tests_on_radicals": {"with s-like spin": {"all_electron_a_in_HSE06_MHz": 127, "VASP's_error_percent": {"HSE06": 2, "r²SCAN": 13, "PBEsol": 5}}, "with pure p spin": {"all_electron_a_in_HSE06_MHz": 26.2, "VASP's_error_percent": {"HSE06": 6, "r²SCAN": 67, "PBEsol": 22}}, "VASP's_error_in_b_in_HSE06_percent": 3}}, "²⁹Si": {"I": "1/2", "γ/2π_MHz/T": -8.465, "natural_abundance_percent": 4.6832, "tests_on_radicals": {"with s-like spin": {"all_electron_a_in_HSE06_MHz": -416, "VASP's_error_percent": {"HSE06": 1, "r²SCAN": -5, "PBEsol": 2}}, "with pure p spin": {"all_electron_a_in_HSE06_MHz": -145, "VASP's_error_percent": {"HSE06": 3, "r²SCAN": -15, "PBEsol": 8}}, "VASP's_error_in_b_in_HSE06_percent": -1}}}, "about_the_shells": "No symmetry was imposed on the runs. The approximate point group has those of the crystal's operations that keep the nearby atoms within 0.07 Å (0.2 Å in a flexible network, if its bonds match), and the main spins and their couplings within 15%, in HSE06 or on a mesh if one was run. Spins and tensors are averaged over it, since the supercell and its k-point often have less symmetry than the defect. Where they split like nuclei by more than that, the group found is too low. A shell is the nuclei of one element that lie about as far from the defect's middle and whose principal values match within about 5% of the largest, by symmetry or by chance. Its values are their mean, and its place, neighbours and axis are those of one of them. Only the defect's own atoms, those with the most spin and the most strongly coupled are given, and none that lies nearly as close to the defect's image in the next cell. The values are for one frozen structure, whose spin can be gathered on fewer atoms than ESR finds. A real centre that hops or tunnels between like distortions shows their average, and one on another of the host's sites may differ.", "approximate_point_group": "Cs", "shells": [{"nucleus": "¹⁰⁵Pd", "count": 1, "role": "the defect's own and the one with the most spin in HSE06", "place_Å": "0.00 0.00 0.00", "neighbours": "4 N at 2.03 to 2.06 Å", "spin_on_each_atom": {"HSE06": 1.26, "DD-PBE0": 1.262, "r²SCAN": 1.193, "PBEsol": 1.089}, "spin_in_its_sphere_in_HSE06": {"s": 0.003, "p": 0.032, "d": 1.116, "f": 0.001}, "isotropic_a_MHz": {"HSE06": 51.8, "DD-PBE0": 54.0, "r²SCAN": 56.9, "PBEsol": 15.3}, "core's_part_of_a_in_HSE06_MHz": 20.5, "axial_b_MHz": {"HSE06": -11.0, "DD-PBE0": -11.0, "r²SCAN": -9.88, "PBEsol": -11.5}, "principal_values_in_HSE06_MHz": [66.7, 58.9, 29.9], "axis_of_b_in_HSE06": "1.00 -0.01 0.00"}, {"nucleus": "¹⁴N", "count": 1, "place_Å": "1.53 -1.38 0.00", "from_the_nearest_atom_with_the_most_spin_Å": 2.06, "neighbours": "2 Si at 1.65 Å and 1 Pd at 2.06 Å", "spin_on_each_atom": {"HSE06": 0.176, "DD-PBE0": 0.176, "r²SCAN": 0.186, "PBEsol": 0.194}, "spin_in_its_sphere_in_HSE06": {"s": 0.017, "p": 0.113}, "isotropic_a_MHz": {"HSE06": 22.6, "DD-PBE0": 22.5, "r²SCAN": 23.8, "PBEsol": 20.0}, "core's_part_of_a_in_HSE06_MHz": -3.97, "axial_b_MHz": {"HSE06": 4.42, "DD-PBE0": 4.41, "r²SCAN": 4.67, "PBEsol": 4.62}, "principal_values_in_HSE06_MHz": [31.4, 18.2, 18.2], "axis_of_b_in_HSE06": "0.78 -0.63 0.00", "quadrupole_coupling_eQVzz/h_MHz": {"HSE06": -2.16, "DD-PBE0": -2.16, "r²SCAN": -2.17, "PBEsol": -2.13}, "η_in_HSE06": 0.26}, {"nucleus": "¹⁴N", "count": 1, "place_Å": "-1.54 -1.34 0.00", "from_the_nearest_atom_with_the_most_spin_Å": 2.05, "neighbours": "2 Si at 1.66 Å and 1 Pd at 2.05 Å", "spin_on_each_atom": {"HSE06": 0.164, "DD-PBE0": 0.164, "r²SCAN": 0.178, "PBEsol": 0.194}, "spin_in_its_sphere_in_HSE06": {"s": 0.016, "p": 0.1}, "isotropic_a_MHz": {"HSE06": 22.1, "DD-PBE0": 22.1, "r²SCAN": 23.3, "PBEsol": 19.4}, "core's_part_of_a_in_HSE06_MHz": -3.51, "axial_b_MHz": {"HSE06": 3.07, "DD-PBE0": 3.07, "r²SCAN": 3.26, "PBEsol": 3.2}, "principal_values_in_HSE06_MHz": [28.3, 20.2, 17.9], "axis_of_b_in_HSE06": "0.68 0.74 0.00", "quadrupole_coupling_eQVzz/h_MHz": {"HSE06": -2.0, "DD-PBE0": -2.01, "r²SCAN": -1.96, "PBEsol": -1.87}, "η_in_HSE06": 0.15}, {"nucleus": "¹⁴N", "count": 2, "place_Å": "0.00 0.92 1.81", "from_the_nearest_atom_with_the_most_spin_Å": 2.03, "neighbours": "2 Si at 1.62 to 1.64 Å and 1 Pd at 2.03 Å", "spin_on_each_atom": {"HSE06": 0.099, "DD-PBE0": 0.098, "r²SCAN": 0.109, "PBEsol": 0.118}, "spin_in_its_sphere_in_HSE06": {"s": 0.004, "p": 0.058}, "isotropic_a_MHz": {"HSE06": 4.47, "DD-PBE0": 4.46, "r²SCAN": 5.59, "PBEsol": 3.5}, "core's_part_of_a_in_HSE06_MHz": -2.23, "axial_b_MHz": {"HSE06": 1.6, "DD-PBE0": 1.6, "r²SCAN": 1.73, "PBEsol": 1.63}, "principal_values_in_HSE06_MHz": [7.68, 3.93, 1.81], "axis_of_b_in_HSE06": "0.06 0.75 0.66", "quadrupole_coupling_eQVzz/h_MHz": {"HSE06": -1.34, "DD-PBE0": -1.35, "r²SCAN": -1.28, "PBEsol": -1.25}, "η_in_HSE06": 0.4}, {"nucleus": "²⁹Si", "count": 2, "place_Å": "-2.24 -1.74 -1.45", "from_the_nearest_atom_with_the_most_spin_Å": 3.19, "neighbours": "4 N at 1.66 to 1.75 Å", "spin_on_each_atom": {"HSE06": 0.012, "DD-PBE0": 0.012, "r²SCAN": 0.013, "PBEsol": 0.016}, "spin_in_its_sphere_in_HSE06": {"s": -0.001, "p": 0.002, "d": 0.006}, "isotropic_a_MHz": {"HSE06": 4.25, "DD-PBE0": 4.23, "r²SCAN": 4.6, "PBEsol": 3.17}, "axial_b_MHz": {"HSE06": -0.66, "DD-PBE0": -0.66, "r²SCAN": -0.73, "PBEsol": -0.73}, "principal_values_in_HSE06_MHz": [5.29, 4.54, 2.93], "axis_of_b_in_HSE06": "-0.32 -0.33 0.89"}, {"nucleus": "¹⁴N", "count": 1, "place_Å": "-1.05 2.93 0.00", "from_the_nearest_atom_with_the_most_spin_Å": 3.11, "neighbours": "3 Si at 1.73 to 1.77 Å", "spin_on_each_atom": {"HSE06": 0.023, "DD-PBE0": 0.023, "r²SCAN": 0.025, "PBEsol": 0.027}, "spin_in_its_sphere_in_HSE06": {"s": 0.002, "p": 0.012}, "isotropic_a_MHz": {"HSE06": 3.37, "DD-PBE0": 3.37, "r²SCAN": 3.81, "PBEsol": 3.83}, "core's_part_of_a_in_HSE06_MHz": -0.41, "axial_b_MHz": {"HSE06": 0.59, "DD-PBE0": 0.59, "r²SCAN": 0.64, "PBEsol": 0.63}, "principal_values_in_HSE06_MHz": [4.55, 2.8, 2.77], "axis_of_b_in_HSE06": "-0.16 0.99 0.00", "quadrupole_coupling_eQVzz/h_MHz": {"HSE06": -2.32, "DD-PBE0": -2.33, "r²SCAN": -2.25, "PBEsol": -2.14}, "η_in_HSE06": 0.24}, {"nucleus": "¹⁴N", "count": 1, "place_Å": "2.77 1.15 0.00", "from_the_nearest_atom_with_the_most_spin_Å": 3.0, "neighbours": "3 Si at 1.74 to 1.76 Å", "spin_on_each_atom": {"HSE06": 0.033, "DD-PBE0": 0.033, "r²SCAN": 0.035, "PBEsol": 0.04}, "spin_in_its_sphere_in_HSE06": {"s": 0.002, "p": 0.019}, "isotropic_a_MHz": {"HSE06": 2.46, "DD-PBE0": 2.46, "r²SCAN": 2.94, "PBEsol": 2.44}, "core's_part_of_a_in_HSE06_MHz": -0.72, "axial_b_MHz": {"HSE06": 0.87, "DD-PBE0": 0.88, "r²SCAN": 0.94, "PBEsol": 0.97}, "principal_values_in_HSE06_MHz": [4.21, 1.64, 1.55], "axis_of_b_in_HSE06": "0.96 0.29 0.00", "quadrupole_coupling_eQVzz/h_MHz": {"HSE06": -2.31, "DD-PBE0": -2.32, "r²SCAN": -2.23, "PBEsol": -2.13}, "η_in_HSE06": 0.09}, {"nucleus": "²⁹Si", "count": 2, "place_Å": "-0.22 2.53 1.51", "from_the_nearest_atom_with_the_most_spin_Å": 2.95, "neighbours": "4 N at 1.64 to 1.77 Å", "spin_on_each_atom": {"HSE06": 0.013, "DD-PBE0": 0.013, "r²SCAN": 0.012, "PBEsol": 0.015}, "spin_in_its_sphere_in_HSE06": {"s": 0.001, "p": 0.002, "d": 0.005}, "isotropic_a_MHz": {"HSE06": -2.57, "DD-PBE0": -2.61, "r²SCAN": -2.71, "PBEsol": -3.24}, "axial_b_MHz": {"HSE06": -0.54, "DD-PBE0": -0.54, "r²SCAN": -0.61, "PBEsol": -0.59}, "principal_values_in_HSE06_MHz": [-3.64, -2.51, -1.56]}], "agreement_between_methods": {"about": "Each is against HSE06. The overlap is 1 − Σ|s − s′|/Σ(|s| + |s′|) over all atoms, and is 1 where their spins are the same. The counts and the mean are over the shells above that have a principal value of 5 MHz or more in HSE06, and the mean is of the changes' sizes, in the principal value whose axis lies nearest to that of HSE06's largest. DD-PBE0 has nearly HSE06's share of exact exchange in this host, so their agreement is little test.", "DD-PBE0": {"overlap_of_the_atoms'_spins": 1.0, "shells_with_the_same_sign_of_a": "5 of 5", "same_strongest_shell": true, "mean_change_in_the_largest_principal_value_percent": 1}, "r²SCAN": {"overlap_of_the_atoms'_spins": 0.97, "shells_with_the_same_sign_of_a": "5 of 5", "same_strongest_shell": true, "mean_change_in_the_largest_principal_value_percent": 9}, "PBEsol": {"overlap_of_the_atoms'_spins": 0.91, "shells_with_the_same_sign_of_a": "5 of 5", "same_strongest_shell": true, "mean_change_in_the_largest_principal_value_percent": 19}}, "host_crystal": {"space_group": "P6_3/m", "primitive_cell_Å": ["0.0000 0.0000 -2.9061", "3.8027 -6.5865 0.0000", "-7.6055 0.0000 0.0000"], "supercell_matrix": [[0, 2, 1], [0, 1, -1], [-4, -1, 0]], "nearest_image_Å": 13.2}, "run_times": ["a rough start in PBEsol or PBEsol+U, an HSE06 relaxation, and the couplings in HSE06 and then in the three other methods, in VASP (168 atoms): 5,945 s on 16 vCPUs (Intel Xeon).", "a rough start in PBEsol or PBEsol+U and an HSE06 relaxation of the other state, in VASP (168 atoms): 3,082 s on 16 vCPUs (AMD EPYC)."]}